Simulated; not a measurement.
{"formula": "Zr3InS", "space_group": "Cmcm", "property": "Bader charges", "method": {"name": "r²SCAN, with Bader's analysis of the density", "program": "our DFT code", "known_error": "In our tests on over 100 crystals, our DFT code's and VASP's mean charges of an element differed by 0.01 e in the median, and by about 0.3 e at most, in perchlorates, where our DFT code's match a calculation with all the electrons."}, "notes": ["A Bader charge is not an oxidation state: in a salt it's usually smaller, and in an alloy it also counts how the atoms share the space.", "Our own script averages the atoms' charges, and gives any maximum of the density on a bond between two like atoms of a non-metal or metalloid to those atoms.", "Electrons between the atoms, as in an electride, count as an atom's unless the density has a maximum there."], "values": {"mean_charges_e": {"Zr": 1.12, "In": -1.53, "S": -1.83}, "mean_basin_volumes_Å3": {"Zr": 18.3, "In": 29.9, "S": 21.0}}, "structure": {"cell": {"a": 3.594, "b": 12.143, "c": 9.685}, "sites": [["Zr", "4c", 0, 0.0446, 0.25], ["Zr", "8f", 0, 0.3585, 0.0465], ["In", "4c", 0, 0.7425, 0.25], ["S", "4a", 0, 0, 0]], "relaxed_in": "r²SCAN", "starting_structure": "a calculated one from the Alexandria database"}, "ground_state": {"method": "r²SCAN", "program": "our DFT code", "energy_above_hull_meV_per_atom": 8, "magnetic_order": "none"}, "run_times": {"this_property": ["Our DFT code, r²SCAN single point with Bader charges (10 atoms, 432 k-points): 32 s on 4 vCPUs (AMD EPYC)."]}}